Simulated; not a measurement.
{"formula": "BaCeCuSeS2", "space_group": "Cmcm", "property": "Bader charges", "method": {"name": "r²SCAN+rVV10, with Bader's analysis of the density", "program": "our DFT code", "known_error": "In our tests on over 100 crystals, our DFT code's and VASP's mean charges of an element differed by 0.01 e in the median, and by about 0.3 e at most, in perchlorates, where our DFT code's match a calculation with all the electrons."}, "notes": ["A Bader charge is not an oxidation state: in a salt it's usually smaller, and in an alloy it also counts how the atoms share the space.", "Our own script averages the atoms' charges, and gives any maximum of the density on a bond between two like atoms of a non-metal or metalloid to those atoms.", "The remaining notes are on the crystal's structure and ground state.", "r²SCAN leaves the 4f electron of trivalent Ce at the Fermi level, which can make an insulator a metal. A partly filled 4f shell has several states in r²SCAN, and a calculation can end in one that is up to 0.1 eV per atom above the lowest.", "Beside the open 4f shell of trivalent Ce, Eu or Yb, the gap in r²SCAN+rVV10 usually opens at the 4f levels, and was 4 to 8 times too narrow in our tests on five oxides.", "r²SCAN+rVV10 can choose the wrong magnetic order, or give one to a crystal that really has none."], "caution": "The crystal's structure or ground state is in some doubt; see the notes after the results.", "values": {"mean_charges_e": {"Ba": 1.48, "Ce": 1.82, "Cu": 0.35, "Se": -1.15, "S": -1.25}, "mean_basin_volumes_Å3": {"Ba": 27.0, "Ce": 20.1, "Cu": 14.2, "Se": 31.1, "S": 31.0}}, "structure": {"cell": {"a": 4.149, "b": 13.63, "c": 10.921}, "sites": [["Ba", "4c", 0, 0.2446, 0.25], ["Ce", "4a", 0, 0, 0], ["Cu", "4c", 0, 0.5323, 0.25], ["Se", "4c", 0, 0.9259, 0.25], ["S", "8f", 0, 0.3691, 0.5765]], "relaxed_in": "r²SCAN+rVV10", "starting_structure": "a calculated one from the Open Quantum Materials Database"}, "ground_state": {"method": "r²SCAN+rVV10", "program": "our DFT code", "energy_above_hull_meV_per_atom": 16, "magnetic_order": "antiferromagnetic", "kind_of_order_is_decided_in_this_method": false}, "notes_on_the_results": {"notes": ["The remaining notes are on the crystal's structure and ground state.", "The magnetic order is undecided, since the states that were compared may fill their orbitals differently."]}, "run_times": {"this_property": ["Our DFT code, r²SCAN+rVV10 single point with Bader charges (24 atoms, 144 k-points, spin-polarised): 13 min on 16 vCPUs (AMD EPYC)."]}}